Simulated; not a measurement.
{"formula": "Sr2Ca(BO3)2", "space_group": "R-3m", "property": "point defect", "of": {"defect": "F on O's site"}, "method": {"name": "r²SCAN supercell at one k-point, searched from several starting structures in PBEsol, corrected for its size, and set against HSE06's band edges", "program": "VASP 6.6.1, with our DFT code for the band edges and the permittivity, and pydefect 0.10.1 for the correction"}, "notes": ["Charges from +1 to −1 were calculated, in a supercell of 66 atoms whose images lie 10.0 Å apart. There, at one mean-value k-point, away from Γ, VASP relaxed eleven defect structures with PBEsol, and then, with r²SCAN, the best at each charge that the defect held. A relaxation stops, often at its first step in the second functional, once it is predicted to gain under 4 meV more in the first or 8 meV in the second, and that gain is counted. One that runs out of steps may have up to 50 meV left. The size correction (after Kumagai and Oba) uses a static permittivity of 8.8 to 12.8 by axis.", "Only the nearest neighbours are listed, so longer bonds may be left out.", "The remaining notes are on the crystal's structure and ground state.", "The gap in r²SCAN is typically 20 to 30% too narrow, by our tests."], "caution": "Some of these results are doubtful; see the notes after them.", "structure": {"cell": {"a": 5.293, "c": 17.506}, "sites": [["Sr", "6c", 0, 0, 0.2103], ["Ca", "3a", 0, 0, 0], ["B", "6c", 0, 0, 0.4224], ["O", "18h", 0.1504, 0.8496, 0.5773]], "relaxed_in": "r²SCAN", "starting_structure": "a calculated one from the Open Quantum Materials Database"}, "values": {"stable_charges": null, "transition_levels": null, "formation_energy_with_fermi_level_at_valence_band_top_eV": null, "formation_energy_with_fermi_level_in_mid_gap_eV": null}, "ground_state": {"method": "r²SCAN", "program": "our DFT code", "energy_above_hull_meV_per_atom": 30, "magnetic_order": "none"}, "notes_on_the_results": {"notes": ["The band edges are HSE06's, by our DFT code, 5.2 eV apart. Aligned by the mean electrostatic potential, HSE06's valence-band top lies 0.80 eV below r²SCAN's, and its conduction-band bottom 0.25 eV above r²SCAN's, whose gap is 4.17 eV with the supercell's settings. Unless it is said below, a deep level stays put while those edges move, so its depth changes by that edge's shift.", "The defect's levels aren't settled, since at a charge of +1, 0 and −1 the whole cell rearranged. Started from the same rearrangement, the perfect supercell falls by 1.13 eV in PBEsol, so at the search's rough settings the crystal itself isn't stable.", "The study goes on without counting those runs of the defect, so none of the numbers below is settled. Started from the distortion around one of the defect's states, the perfect supercell falls by 1.13 eV in PBEsol, and each state's energy may hold a gain of that kind. As the Fermi level rises through the gap, the defect's charge goes from +1 to −1. (+1/−1) lies 3.98 eV above the valence-band top and 1.23 eV below the conduction-band bottom. It takes more than one electron at once (negative U), and there the charge 0 lies 0.29 eV higher.", "At a charge of +1, it has 1 B at 1.47 Å, where O had 1 B at 1.38 Å. At a charge of −1, it has 1 Ca at 2.32 Å and 3 Sr at 2.36 to 2.92 Å, where O had 1 B at 1.38 Å, 1 Ca at 2.29 Å and 2 Sr at 2.72 Å (of which 1 B is now 2.97 Å away), and lies 1.4 Å off the site, and 2 O atoms have moved 0.9 to 1.3 Å off their sites.", "Formation energy, not settled: 0.66 eV with the Fermi level in mid-gap (−1.95 eV at the valence-band top and 0.81 eV at the conduction-band bottom), under the conditions of growth that favour the defect most, with chemical potentials, counted from the elements at 0 K, of −5.20 eV for F and −4.44 eV for O, in equilibrium with solid Ca₃(BO₃)₂ from the Materials Project, solid Sr₃(BO₃)₂ from the Materials Project, solid SrB₆ from the Materials Project, solid SrF₂ from the Materials Project and solid SrCaB₂O₅ (structure by analogy). Where the energy is below zero, the defect would form until it had moved the Fermi level. These energies put the crystal 30 meV per atom above its competing phases of other formulas, so it is taken as level with them, which narrows the chemical potentials' range or fixes them.", "At a charge of −1 the defect can capture a hole from the valence-band top, which frees 3.70 eV. Its luminescence isn't settled, since its levels aren't, so these numbers are only for information. The atoms then move, by 13.0 amu^½ Å in mass-weighted distance, and give 1.38 eV to phonons, so the emission peaks at 2.32 eV. Of that relaxation, 0.49 eV is the correction for the cell's size, mostly for the ions' polarisation beyond it. The motion and its forces are only those within the cell. By the forces that set off that motion, the phonons' mean energy is 87 meV, and so the Huang–Rhys factor is 16. That makes the band 0.82 eV wide at half its height in the cold, and 0.84 eV at 300 K. The two states' parabolas cross 0.98 eV up, which is the classical barrier to capture without light. Any error in HSE06's gap passes into these energies. This capture is at the level (0/−1), 3.70 eV above the valence-band top and 1.52 eV below the conduction-band bottom. That isn't among the levels above, since the state at a charge of 0 misses being stable by 0.29 eV where it comes nearest. In that state, with one unpaired electron and 45% of the atoms' spin on one B, it has 1 B at 1.79 Å, 1 Ca at 2.32 Å and 1 Sr at 2.57 Å, where O had 1 B at 1.38 Å, 1 Ca at 2.29 Å and 1 Sr at 2.70 Å.", "At a charge of +1, 0 and −1 at least one starting structure didn't settle, or rearranged the whole cell, and is left out.", "These further numbers aren't settled. States at a charge of +1, 0 and −1 aren't counted, since the whole cell rearranged. If they are counted, then by r²SCAN's own states, at +1, 0 and −1, (+1/−1) lies 1.15 eV below the conduction-band bottom, and the uncounted state at a charge of 0 misses being stable by 0.15 eV. A rearranged cell's energy may include the 1.13 eV that the perfect supercell gains too. The formation energy in mid-gap is then −0.73 eV, under the conditions of growth that favour the defect most.", "The remaining notes are on the crystal's structure and ground state.", "Another structure of this formula, one from OQMD in space group C2/m, lies 27 meV per atom below the crystal."], "on_the_method": {"known_error": "Twenty donors' levels were 0.15 eV from measured ones on average, but the seven deeper than 0.1 eV were 0.4 off and the worst 1.4; formation energies were 0.5 eV off for Schottky and Frenkel pairs, nearly all in halides, and a like calculation of neutral oxygen vacancies was 0.8 eV off."}}, "run_times": {"this_property": ["Our DFT code, r²SCAN single point (11 atoms, 108 k-points): 6 s on 4 vCPUs (AMD EPYC).", "Our DFT code, HSE06 single point with band energies (11 atoms, 50 k-points, bands at 1 k-point): 22 s on 16 vCPUs (AMD EPYC).", "Our DFT code, r²SCAN single point with band energies (11 atoms, 196 k-points, bands at 4 k-points): 11 s on 4 vCPUs (AMD EPYC).", "Our DFT code, r²SCAN DFPT Γ-point phonons, permittivity and Born charges with their ground state (11 atoms, 108 k-points, further k-points of its own for the field's response): 19 s on 16 vCPUs (AMD EPYC).", "pydefect, finite-size charge corrections, 15 runs: 2 to 3 s each on 4 vCPUs, summing to 36 s.", "Its runs, timed or not, include those on the perfect crystal, and any on an element, but not those behind its hull of competing phases."]}}